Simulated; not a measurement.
{"title": "The residual resistivity of Rh (fcc) with Hf on sites of Rh, 12.0 for each 100 of all its sites", "composition, at.%": {"Rh": 88.0, "Hf": 12.0}, "the perfect crystal": "Rh (fcc), Fm-3m (225)", "series": ["The residual resistivity of Rh (fcc) with Hf on sites of Rh", "The residual resistivity of Rh (fcc) with defects, about 12 for each 100 of all the crystal's sites", "The residual resistivity of metals with Hf on sites of the host, about 12 for each 100 of all the crystal's sites"], "method": "The Kubo–Greenwood formula, summed by our own script on the levels and velocities of plane-wave PAW DFT in VASP 6.6.1, in r²SCAN, PBEsol and LDA, all on structures that PBEsol relaxed at 400 eV on 2×2×2 k-points. Each method has one self-consistent run on each cell, on 8 other inequivalent k-points, at 400 eV, with a Gaussian smearing of 0.1 eV and the PBE PAW datasets Rh and Hf_pv. The runs have no spin, and no moments were tried. A periodic cell conducts perfectly by itself, so each one's conductivity, as a mean over directions, was summed with an added scattering rate η of 0.1 to 0.5 eV (a Lorentzian's half width), and fitted to 1/(ρ + aη) + cη. The result is the cells' mean ρ, and the extrapolation is our own. The atoms are at rest, so it leaves out phonons, as well as grain boundaries, surfaces, spin–orbit coupling and localisation beyond the cell.", "structures found by": "Three supercells of different shapes each had 208 Rh sites. In each, 25 random Rh atoms were replaced by Hf. Each cell was shaken and relaxed on the learned potential PET-MAD, and PBEsol then relaxed its atoms and its cell. The disorder is frozen in, and wasn't annealed. We didn't calculate whether the crystal would hold so much, or would hold it in this form, so a real film may instead have other defects, clusters or a second phase.", "our tests": "We compared about 680 of our results with about 3 defects for each 100 sites, in PBEsol, with the dilute limit by another method and program, which they needn't match exactly. In hosts with ample carriers, about 530 defects with no spin gave a median of 0.99 times that limit, with four fifths between 0.78 and 1.22 times, and all between 0.3 and 2.5. Another 70 weak scatterers, whose limit is under 5 µΩ·cm, gave 0.8 to 2.3 times, and 34 that were run with spin 0.2 to 1.9. In semimetals and other hosts with few carriers, 46 gave 0.1 to 3.3 times. That leaves out the cases that we call unresolved and ten whose guests lay in another place, and no larger amount was compared. The functionals share these errors, so their spread is no bound on them.", "lab check": "This method narrowly passed its lab check on crystals. r²SCAN (or PBEsol, for three with moments) was off by a factor of 1.32 on average, where our limit for passing is 1.35, against the measured residual resistivities of 21 crystals with 2 to 26% of vacancies or solutes. It gave 0.6 to 1.3 times the measured value, but 3.5 times for one nitride whose perfect crystal is unstable. It put in the right order all ten pairs that differ only in amount, and whose measured values differ by over 20%. None had interstitials or exchanged atoms, and none was of NiAl, TiN, Ru, Mo, Rh or Ir.", "results": {"r²SCAN": {"the residual resistivity, in µΩ·cm": 39.3, "the same from each cell alone, µΩ·cm": [40.9, 39.3, 37.5], "the same from η of 0.2 to 0.6 eV, µΩ·cm": 39.7, "the same for the perfect crystal, which should give zero, µΩ·cm": 0.3, "states at the Fermi level, per eV and atom": 1.0, "the perfect crystal's states there": 1.1}, "PBEsol": {"the residual resistivity, in µΩ·cm": 38.3, "the same from each cell alone, µΩ·cm": [39.4, 38.5, 37.0], "the same from η of 0.2 to 0.6 eV, µΩ·cm": 38.7, "the same for the perfect crystal, which should give zero, µΩ·cm": 0.3, "states at the Fermi level, per eV and atom": 1.1, "the perfect crystal's states there": 1.2}, "LDA": {"the residual resistivity, in µΩ·cm": 38.1, "the same from each cell alone, µΩ·cm": [39.2, 38.4, 36.6], "the same from η of 0.2 to 0.6 eV, µΩ·cm": 38.4, "the same for the perfect crystal, which should give zero, µΩ·cm": 0.3, "states at the Fermi level, per eV and atom": 1.1, "the perfect crystal's states there": 1.2}}, "the methods' range, as % of their mean": 3, "the resistivity over the number of defects for each 100 of all the sites, µΩ·cm": {"r²SCAN": 3.3, "PBEsol": 3.2, "LDA": 3.2}, "each element's rough share of the states at the Fermi level within the atoms' spheres, in r²SCAN, %": {"Rh": 97, "Hf": 3}, "the relaxed cells, in PBEsol": {"density, g/cm³": 13.1, "the perfect crystal's density, g/cm³": 12.7, "swelling over the perfect crystal with as many sites, % by volume (unsure by 0.5 points or more)": 5.2, "the largest principal strain of any cell against the perfect crystal, at equal volumes, % (unsure by up to 2 points)": 0.2, "rms move of the atoms from their sites, Å": 0.08, "shortest and typical distance from an atom of the first element to the nearest of the second, Å": {"Hf–Hf": [2.83, 3.0], "Hf–Rh": [2.54, 2.64], "Rh–Rh": [2.59, 2.65]}}, "the first cell": {"vectors, Å": [[3.839, -9.618, 9.593], [3.836, -7.697, -11.513], [13.425, 5.768, 0.002]], "atoms, Å": [["Rh", 17.17, -3.87, -9.62], ["Rh", 17.24, -5.81, -7.67], ["Rh", 17.21, -7.7, -5.74], ["Rh", 15.31, -11.46, -3.84], ["Rh", 17.21, -9.56, -3.83], ["Rh", 19.18, -7.7, -3.83], ["Rh", 17.19, -11.52, -1.97], ["Rh", 11.48, -5.8, -9.57], ["Rh", 13.4, -3.84, -9.55], ["Rh", 15.27, -1.95, -9.6], ["Rh", 9.57, -9.64, -7.65], ["Rh", 11.51, -7.71, -7.68], ["Rh", 13.45, -5.8, -7.65], ["Rh", 15.34, -3.88, -7.65], ["Rh", 9.59, -11.55, -5.75], ["Rh", 11.51, -9.59, -5.8], ["Rh", 13.4, -7.7, -5.75], ["Rh", 15.33, -5.83, -5.75], ["Rh", 17.19, -3.87, -5.8], ["Rh", 9.62, -13.43, -3.81], ["Rh", 11.51, -11.49, -3.89], ["Rh", 13.41, -9.62, -3.85], ["Rh", 15.31, -7.69, -3.89], ["Rh", 17.24, -5.79, -3.85], ["Rh", 9.56, -15.33, -1.91], ["Rh", 11.5, -13.48, -1.9], ["Rh", 13.38, -11.49, -1.92], ["Rh", 15.34, -9.52, -1.93], ["Rh", 17.24, -7.68, -1.9], ["Rh", 17.3, -9.56, 0.02], ["Rh", 19.23, -7.64, 0.02], ["Rh", 5.71, -7.64, -9.62], ["Rh", 9.59, -3.8, -9.62], ["Rh", 7.7, -7.78, -7.64], ["Rh", 9.63, -5.81, -7.65], ["Rh", 13.45, -1.92, -7.67], ["Rh", 15.33, 0.04, -7.71], ["Rh", 7.71, -9.67, -5.74], ["Rh", 9.61, -7.73, -5.78], ["Rh", 11.52, -5.84, -5.73], ["Rh", 13.51, -3.88, -5.76], ["Rh", 15.36, -1.88, -5.76], ["Rh", 7.73, -11.56, -3.84], ["Rh", 9.64, -9.6, -3.87], ["Rh", 11.52, -7.72, -3.8], ["Rh", 13.4, -5.79, -3.85], ["Rh", 15.34, -3.86, -3.81], ["Rh", 7.68, -13.38, -1.93], ["Rh", 9.68, -11.49, -1.95], ["Rh", 11.46, -9.6, -1.91], ["Rh", 13.43, -7.74, -1.92], ["Rh", 17.28, -3.84, -1.94], ["Rh", 7.68, -15.42, 0.02], ["Rh", 11.56, -11.51, -0.01], ["Rh", 13.39, -9.55, 0.04], ["Rh", 15.31, -7.71, 0.01], ["Rh", 17.28, -5.76, 0.02], ["Rh", 13.37, -11.57, 1.91], ["Rh", 15.37, -9.59, 1.98], ["Rh", 17.27, -7.67, 1.88], ["Rh", 3.78, -7.7, -7.7], ["Rh", 5.75, -5.79, -7.67], ["Rh", 7.69, -3.86, -7.63], ["Rh", 7.67, -5.78, -5.82], ["Rh", 9.63, -3.83, -5.73], ["Rh", 11.57, -1.95, -5.75], ["Rh", 13.44, -0.02, -5.79], ["Rh", 5.69, -9.61, -3.81], ["Rh", 7.74, -7.69, -3.9], ["Rh", 9.59, -5.81, -3.9], ["Rh", 11.55, -3.85, -3.89], ["Rh", 13.45, -1.95, -3.88], ["Rh", 15.34, -0.03, -3.82], ["Rh", 5.72, -11.56, -1.91], ["Rh", 9.63, -7.69, -1.9], ["Rh", 11.58, -5.79, -1.92], ["Rh", 13.4, -3.87, -1.92], ["Rh", 15.29, -2.01, -1.89], ["Rh", 7.64, -11.51, 0.02], ["Rh", 9.58, -9.62, 0.01], ["Rh", 11.49, -7.66, 0.03], ["Rh", 13.41, -5.81, 0.01], ["Rh", 15.3, -3.86, 0.06], ["Rh", 7.65, -13.47, 1.94], ["Rh", 9.6, -11.51, 1.91], ["Rh", 11.51, -9.6, 1.92], ["Rh", 13.45, -7.68, 1.91], ["Rh", 15.37, -5.78, 1.89], ["Rh", 17.25, -3.86, 1.95], ["Rh", 15.4, -7.64, 3.85], ["Rh", 17.25, -5.77, 3.83], ["Rh", 3.83, -5.81, -5.75], ["Rh", 5.71, -3.86, -5.81], ["Rh", 7.63, -1.93, -5.72], ["Rh", 3.81, -7.7, -3.8], ["Rh", 7.63, -3.83, -3.88], ["Rh", 9.61, -1.98, -3.81], ["Rh", 11.63, -0.03, -3.86], ["Rh", 13.47, 1.92, -3.83], ["Rh", 5.75, -7.67, -1.92], ["Rh", 7.65, -5.84, -1.87], ["Rh", 11.5, -1.92, -1.89], ["Rh", 13.47, -0.01, -1.9], ["Rh", 5.71, -9.62, 0.04], ["Rh", 7.66, -7.68, 0.02], ["Rh", 9.61, -5.79, 0.06], ["Rh", 11.56, -3.88, 0.03], ["Rh", 13.42, -1.95, 0.0], ["Rh", 15.3, -0.07, -0.01], ["Rh", 5.77, -11.48, 1.94], ["Rh", 7.7, -9.6, 1.89], ["Rh", 9.58, -7.7, 1.95], ["Rh", 11.48, -5.76, 1.96], ["Rh", 13.41, -3.87, 1.94], ["Rh", 15.32, -1.92, 1.95], ["Rh", 7.65, -11.51, 3.81], ["Rh", 9.59, -9.58, 3.78], ["Rh", 11.48, -7.63, 3.77], ["Rh", 13.45, -5.73, 3.8], ["Rh", 15.34, -3.81, 3.76], ["Rh", 13.45, -7.66, 5.67], ["Rh", 15.39, -5.82, 5.73], ["Rh", 3.86, -3.83, -3.83], ["Rh", 5.71, -1.91, -3.87], ["Rh", 7.67, 0.02, -3.95], ["Rh", 3.76, -5.75, -1.94], ["Rh", 11.61, 1.94, -1.94], ["Rh", 13.5, 3.85, -1.9], ["Rh", 5.78, -5.81, 0.05], ["Rh", 7.74, -3.83, 0.0], ["Rh", 11.59, 0.0, 0.03], ["Rh", 13.46, 1.93, 0.02], ["Rh", 5.74, -7.72, 1.93], ["Rh", 7.66, -5.77, 1.93], ["Rh", 9.6, -3.87, 1.95], ["Rh", 11.59, -1.92, 1.96], ["Rh", 13.45, 0.0, 1.94], ["Rh", 5.76, -9.63, 3.8], ["Rh", 7.65, -7.69, 3.82], ["Rh", 9.58, -5.78, 3.87], ["Rh", 11.52, -3.85, 3.84], ["Rh", 13.44, -1.9, 3.88], ["Rh", 15.35, 0.01, 3.83], ["Rh", 5.74, -11.54, 5.77], ["Rh", 7.59, -9.66, 5.76], ["Rh", 15.39, -1.8, 5.77], ["Rh", 11.45, -7.81, 7.67], ["Rh", 13.48, -5.82, 7.64], ["Rh", 15.41, -3.83, 7.68], ["Rh", 1.92, -3.87, -1.91], ["Rh", 3.79, -1.94, -1.92], ["Rh", 5.63, -0.02, -1.86], ["Rh", 3.77, -3.88, 0.05], ["Rh", 5.79, -1.96, 0.02], ["Rh", 7.69, -0.04, 0.01], ["Rh", 9.61, 1.83, 0.1], ["Rh", 3.83, -5.74, 1.93], ["Rh", 5.76, -3.86, 1.91], ["Rh", 7.67, -1.96, 1.94], ["Rh", 9.6, 0.02, 1.97], ["Rh", 11.51, 1.87, 1.94], ["Rh", 3.86, -7.65, 3.81], ["Rh", 5.79, -5.79, 3.81], ["Rh", 7.66, -3.87, 3.81], ["Rh", 9.58, -1.94, 3.83], ["Rh", 11.51, -0.08, 3.86], ["Rh", 5.81, -7.69, 5.74], ["Rh", 7.66, -5.7, 5.73], ["Rh", 9.56, -3.84, 5.74], ["Rh", 11.45, -1.96, 5.71], ["Rh", 5.74, -9.59, 7.71], ["Rh", 7.61, -7.65, 7.73], ["Rh", 9.51, -5.73, 7.64], ["Rh", 1.93, -1.95, 0.02], ["Rh", 3.81, -0.04, 0.02], ["Rh", 5.71, 1.91, -0.06], ["Rh", 1.89, -3.93, 1.92], ["Rh", 3.89, -1.93, 1.91], ["Rh", 5.78, -0.03, 1.93], ["Rh", 3.87, -3.84, 3.85], ["Rh", 3.93, -5.77, 5.73], ["Rh", 3.89, -7.63, 7.67], ["Rh", 0.06, 0.01, -0.01], ["Hf", 15.36, -13.57, -2.04], ["Hf", 19.18, -9.63, -1.91], ["Hf", 15.34, -11.34, -0.01], ["Hf", 7.77, -5.87, -9.58], ["Hf", 5.74, -9.68, -7.96], ["Hf", 11.52, -3.95, -7.6], ["Hf", 5.76, -11.6, -5.67], ["Hf", 15.32, -5.77, -1.91], ["Hf", 9.52, -13.35, 0.03], ["Hf", 5.73, -7.81, -5.81], ["Hf", 7.68, -9.61, -1.93], ["Hf", 13.46, -9.65, 3.83], ["Hf", 5.78, -5.76, -3.85], ["Hf", 9.64, -4.02, -2.0], ["Hf", 17.26, -3.82, 5.75], ["Hf", 1.93, -3.86, -5.76], ["Hf", 5.64, -3.86, -1.77], ["Hf", 7.56, -1.75, -2.02], ["Hf", 9.75, 0.2, -2.02], ["Hf", 3.82, -7.69, 0.02], ["Hf", 9.69, -1.92, 0.22], ["Hf", 9.42, -7.82, 5.75], ["Hf", 11.5, -5.77, 5.82], ["Hf", 13.59, -3.72, 5.79], ["Hf", 11.46, 3.86, 0.0]]}, "run_times": ["relaxations with the learned potential PET-MAD, and not DFT, 4 runs (208 atoms): 39 to 52 s each on 4 vCPUs (AMD EPYC).", "PBEsol relaxation, in VASP, 4 runs (208 atoms): 1,520 to 4,364 s each on 32 vCPUs (AMD EPYC, Intel Xeon).", "r²SCAN single point with optical matrix elements, in VASP, 6 runs (208 atoms): 2,583 to 27,519 s each on 32 vCPUs (AMD EPYC).", "PBEsol single point with optical matrix elements, in VASP, 6 runs (208 atoms): 1,540 to 9,669 s each on 32 vCPUs (AMD EPYC, Intel Xeon).", "LDA single point with optical matrix elements, in VASP, 6 runs (208 atoms): 1,987 to 22,386 s each on 32 vCPUs (AMD EPYC)."]}